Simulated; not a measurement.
{"formula": "CaRhAs2", "space_group": "P4/nmm", "property": "Bader charges", "method": {"name": "r²SCAN, with Bader's analysis of the density", "program": "our DFT code", "known_error": "In our tests on over 100 crystals, our DFT code's and VASP's mean charges of an element differed by 0.01 e in the median, and by about 0.3 e at most, in perchlorates, where our DFT code's match a calculation with all the electrons."}, "notes": ["Sites are numbered by element in the order of the structure's list, and are given only where an element's atoms differ by 0.05 e or more.", "A Bader charge is not an oxidation state: in a salt it's usually smaller, and in an alloy it also counts how the atoms share the space.", "Our own script averages the atoms' charges, and gives any maximum of the density on a bond between two like atoms of a non-metal or metalloid to those atoms.", "Electrons between the atoms, as in an electride, count as an atom's unless the density has a maximum there."], "values": {"mean_charges_e": {"Ca": 1.41, "Rh": -0.32, "As": -0.54}, "charges_of_unlike_sites_e": {"As1": -0.7, "As2": -0.39}, "mean_basin_volumes_Å3": {"Ca": 13.5, "Rh": 17.8, "As": 24.6}}, "structure": {"origin_choice": 2, "cell": {"a": 4.003, "c": 10.035}, "sites": [["Ca", "2c", 0.25, 0.25, 0.2753], ["Rh", "2a", 0.75, 0.25, 0], ["As", "2b", 0.75, 0.25, 0.5], ["As", "2c", 0.25, 0.25, 0.8592]], "relaxed_in": "r²SCAN", "starting_structure": "a calculated one from the Alexandria database"}, "ground_state": {"method": "r²SCAN", "program": "our DFT code", "energy_above_hull_meV_per_atom": 70, "magnetic_order": "none"}, "notes_on_the_results": {"notes": ["The remaining notes are on the crystal's structure and ground state.", "Another structure of this formula, one from Alexandria in space group Pnma, lies 17 meV per atom below the crystal."]}, "run_times": {"this_property": ["Our DFT code, r²SCAN single point with Bader charges (8 atoms, 588 k-points): 35 s on 4 vCPUs (Intel Xeon)."]}}